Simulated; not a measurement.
{"material": "amorphous Ti₇₁Nb₉Te₂₀ oxide", "nominal_atomic_percent": {"Nb": 2.96, "O": 67.16, "Te": 6.57, "Ti": 23.32}, "how_its_cells_were_made": "The learned potential PET-MAD-S 1.6 cooled 6 melts of about 100 atoms (starting temperature 2900 to 3300 K) at 63 to 72 K/ps, with its pressure corrected to DFT's, to 45% of their starting temperature, and then to 300 K in a few ps. VASP, in r²SCAN+rVV10 without spin, then relaxed each glass's atoms and volume at 0 K. Springs kept the hot anions from pairing. So fast a quench leaves more disorder than a real glass has, and the composition may really crystallise or unmix.", "cell": "Number 4 of 6. One cell's values scatter about the glass's.", "atoms_in_the_cell": {"Nb": 4, "O": 68, "Te": 6, "Ti": 23}, "structure": {"method": "A learned potential's quench, last relaxed in r²SCAN+rVV10 by our DFT code.", "cubic_cell_side_angstrom": 10.946, "positions_angstrom": {"Nb": [[8.94, 6.5, 0.24], [0.04, 1.28, 6.69], [1.8, 3.19, 8.91], [0.28, 3.54, 0.75]], "O": [[7.48, 3.47, 2.2], [9.77, 2.35, 0.66], [1.29, 10.51, 7.18], [2.01, 5.94, 4.58], [9.78, 2.41, 3.32], [5.1, 7.27, 0.18], [7.92, 6.47, 1.97], [2.56, 0.05, 9.88], [7.39, 1.25, 6.62], [5.73, 10.89, 5.5], [4.8, 2.68, 5.72], [7.07, 9.27, 2.03], [2.24, 4.82, 8.03], [9.8, 2.65, 6.67], [0.56, 4.35, 9.91], [1.05, 1.67, 2.15], [8.17, 9.51, 6.63], [1.9, 6.87, 10.68], [9.97, 10.94, 8.24], [5.36, 10.19, 10.93], [8.88, 6.81, 6.24], [1.55, 9.87, 1.43], [10.19, 10.63, 2.64], [3.5, 6.12, 2.22], [7.43, 5.72, 10.22], [6.06, 2.96, 7.96], [3.59, 0.78, 6.66], [2.94, 7.86, 7.27], [8.67, 4.6, 7.87], [5.27, 0.42, 8.57], [6.25, 6.09, 6.51], [5.81, 4.68, 3.98], [3.12, 9.54, 4.96], [7.95, 10.45, 9.56], [7.14, 6.87, 4.23], [4.87, 6.39, 8.73], [0.64, 1.66, 8.62], [1.17, 1.16, 5.03], [3.69, 2.65, 9.03], [3.93, 5.23, 6.22], [10.06, 6.69, 9.61], [9.9, 8.12, 0.91], [7.63, 8.19, 10.64], [7.28, 9.21, 4.56], [8.98, 4.95, 4.21], [1.68, 2.78, 6.82], [9.91, 5.05, 0.85], [1.15, 7.82, 2.94], [1.67, 2.48, 10.83], [7.5, 3.82, 5.87], [8.53, 2.24, 9.23], [5.26, 8.24, 5.88], [7.61, 0.92, 3.63], [3.75, 4.65, 10.75], [7.03, 8.02, 8.16], [5.42, 2.13, 10.83], [10.94, 0.17, 10.66], [3.58, 0.88, 1.11], [2.56, 3.58, 4.64], [1.18, 4.47, 2.17], [0.76, 8.76, 9.17], [0.16, 5.08, 6.21], [0.61, 8.11, 5.67], [3.79, 3.42, 2.29], [3.72, 1.02, 3.77], [9.77, 0.39, 5.33], [8.0, 0.62, 0.76], [9.71, 8.28, 3.56]], "Te": [[4.67, 1.82, 2.34], [4.98, 9.5, 4.48], [0.24, 6.86, 4.28], [0.92, 6.84, 9.09], [8.74, 9.14, 8.38], [5.19, 3.68, 9.75]], "Ti": [[9.21, 0.95, 10.2], [1.68, 0.58, 0.82], [7.09, 9.9, 0.36], [3.03, 1.83, 5.34], [7.96, 8.09, 3.11], [9.22, 5.0, 6.16], [7.29, 7.69, 6.01], [7.98, 2.94, 7.6], [0.01, 9.01, 2.06], [3.59, 6.34, 0.44], [2.68, 4.75, 3.11], [10.88, 1.04, 3.57], [2.03, 9.06, 6.31], [4.41, 0.56, 10.11], [6.33, 7.07, 9.74], [7.89, 0.08, 5.24], [5.4, 1.28, 6.94], [0.9, 10.57, 9.07], [4.5, 6.75, 7.01], [7.52, 5.09, 3.26], [5.75, 4.36, 5.71], [8.36, 1.93, 2.24], [1.95, 4.63, 6.13]]}}, "density": {"method": "The volume that VASP's r²SCAN+rVV10 gave after the learned potential's quench.", "known_error": "It was 4% from the measured density (root mean square) in 45 oxide glasses and dense films.", "g_per_cm3": 4.21}, "thermal_conductivity": {"method": "Calculated by the harmonic theory of Allen and Feldman, in r²SCAN+rVV10 without spin, by our plane-wave PAW DFT code. That relaxed the cell's atoms again at its volume, to 0.003 eV/Å, and found its force constants by perturbation theory, at 500 eV and Γ. They were interpolated to 4×4×4 wavevectors, with the long-ranged forces of the Born charges. A mode's diffusivity sums its couplings to the others by the heat flux, and we gave that sum's delta function a Gaussian's standard deviation of 1.1 meV, which is four spacings of the lower half of the modes. The modes have Bose–Einstein statistics, and the structure is frozen at every temperature. Anharmonicity, the long free paths of sound waves, any electrons' heat and a film's interfaces are left out.", "known_error": "It usually reads low, and it failed its check on films. For about 55 bulk oxide glasses at room temperature, it gave a median 0.8 of the measured value, and 0.65 to 1.1 for eight in ten. About a quarter of those were measured as diffusivities, which we multiplied by our own heat capacities. For 19 oxide and nitride films the median was 0.8 too, but that range was 0.5 to 1.6, and it predicted the changes between one laboratory's films no better than assuming none. In–Zn and In–Ga–Zn oxides read 0.45 to 0.75, and no oxide of Hf or Zr could be checked. Other temperatures are nearly unchecked, and the cold values can be much lower still, as Si₃N₄'s was at 100 K.", "at_300_k_w_per_m_k": 0.88, "along_x_y_and_z_at_300_k_w_per_m_k": [0.86, 0.867, 0.913], "by_temperature_w_per_m_k": {"100 K": 0.415, "150 K": 0.59, "200 K": 0.718, "250 K": 0.811, "300 K": 0.88, "400 K": 0.969, "500 K": 1.02, "600 K": 1.05}}, "dielectric_response": {"method": "Perturbation theory in r²SCAN+rVV10 by our DFT code, on a shifted 2×2×2 mesh, with the ions' part from the harmonic modes at Γ. One soft mode can dominate that part in a cell.", "known_error": "These weren't themselves checked against measurements. In 356 oxide cells both constants were a median 2% above those of a method in VASP, whose static constant erred by about 25% against measured oxides. That one was 1.6 to 1.8 times too high for five of nine films with much La or Zr, and only 0.4 to 0.6 of the four highest measured constants, those of Nb₂O₅, SrTa₂O₆, LaLuO₃ and a bismuth borate.", "electronic_dielectric_constant": 4.99, "static_dielectric_constant": 23.5, "mean_born_charges_e": {"Nb": 6.37, "O": -2.52, "Te": 4.62, "Ti": 5.14}}, "run_times": ["r²SCAN+rVV10 relaxation, perturbation theory with a field and Allen–Feldman sums in our DFT code (101 atoms): 586 s on 16 vCPUs (AMD EPYC)."]}